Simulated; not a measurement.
{"formula": "Ag2Cr3SbS8", "space_group": "R-3m", "property": "relaxed structure and formation energy", "method": {"name": "r²SCAN", "program": "dft", "known_error": "On compounds other than oxides and halides in our tests, it missed measured formation enthalpies by 0.06 eV per atom and volumes by 1.6% on average. Its competing phases and elements may have used any of our builds. Put on one zero, their energies agreed within 0.13 meV per atom in nine of ten, but about one magnetic run in fifty ended in another state."}, "notes": ["A learned potential took the relaxation's first steps, and DFT finished it. No distortion of lower symmetry was looked for, except any that an order of spins or orbitals brings, so the crystal may be unstable against one.", "The values with spin–orbit coupling rest on a further run, with no atom moved and the spins started along c. All the others leave it out.", "The hull is built from a list of measured and predicted phases of these elements, in the same method. Most of those were relaxed by a learned potential and then loosely by DFT, which in a few left the potential's cell as it was.", "In our tests the cohesive energies of 22 transition metals missed by 0.4 eV per atom on average, and a compound carries its elements' errors in proportion.", "A label such as S1 counts that element's sites, in the structure's order.", "Our list of phases has no other structure of this formula, so none was compared.", "Its gap is called direct or indirect in the zone of the magnetic cell, which is twice as large as the crystal's primitive cell and folds its bands.", "r²SCAN can choose the wrong magnetic order, or give one to a crystal that really has none."], "caution": "Some of these results are doubtful; see the notes after them.", "values": {"formation_energy_eV_per_atom": -0.696, "energy_above_hull_meV_per_atom": 0, "cohesive_energy_eV_per_atom": 3.72, "band_gap_eV": 0.09, "gap_is_direct": true, "least_direct_gap_eV": 0.09, "density_g_per_cm3": 4.53, "volume_Å3_per_atom": 19.62, "magnetic_order": "antiferromagnetic", "kind_of_order_is_decided_in_this_method": true, "net_moment_μB_per_formula_unit": 0.0, "formation_energy_with_spin_orbit_eV_per_atom": -0.694, "band_gap_with_spin_orbit_eV": 0.07, "dimensions_of_bonding": 3, "is_polar": false, "nearest_neighbours_Å": {"Ag–S": 2.42, "Cr–S": 2.42, "Sb–S": 2.55}, "neighbours": {"Ag": "4 S (1 at 2.42 and 3 at 2.49 Å) [AgS₄ tetrahedron, angles 104 to 115°]", "Cr": "6 S (2 at 2.42 and 4 at 2.43 Å) [CrS₆ octahedron, angles 83 to 97°]", "Sb": "6 S at 2.55 Å [SbS₆ octahedron, angles 82 to 98°]", "S1": "3 Cr at 2.42 Å and 1 Ag at 2.42 Å", "S2": "2 Cr at 2.43 Å, 1 Ag at 2.49 Å and 1 Sb at 2.55 Å"}, "shortest_distances_of_other_pairs_Å": {"Cr–Cr": 3.63, "Cr–Sb": 3.67}, "lowest_mixture_of_other_formulas": [{"formula": "AgCrS2", "space_group": "R-3m", "share_of_atoms": 0.571, "formation_energy_eV_per_atom": -0.744, "structure_is_by_analogy": true}, {"formula": "CrSbS3", "space_group": "Pnma", "share_of_atoms": 0.357, "formation_energy_eV_per_atom": -0.693, "structure_is_from": "the Materials Project"}, {"formula": "S", "share_of_atoms": 0.071}], "energy_above_that_mixture_meV_per_atom": -23}, "structure": {"cell": {"a": 7.252, "c": 18.098}, "sites": [["Ag", "6c", 0, 0, 0.3672], ["Cr", "9d", 0.5, 0, 0.5], ["Sb", "3a", 0, 0, 0], ["S", "6c", 0, 0, 0.2333], ["S", "18h", 0.1538, 0.8462, 0.0916]], "relaxed_in": "r²SCAN", "before_relaxation": {"source": "a guess, made by putting other elements into another crystal's structure, and relaxing or resizing it with learned potentials", "space_group": "R-3m", "cell": {"a": 7.248, "c": 18.295}, "sites": [["Ag", "6c", 0, 0, 0.3665], ["Cr", "9d", 0.5, 0, 0.5], ["Sb", "3a", 0, 0, 0], ["S", "6c", 0, 0, 0.2333], ["S", "18h", 0.1538, 0.8462, 0.092]]}}, "notes_on_the_results": {"notes": ["Through its 4 S, Ag shares corners with 9 Cr and 3 Sb. Through its 6 S, Cr shares edges with 4 Cr and 2 Sb, and corners with 6 Ag. Through its 6 S, Sb shares edges with 6 Cr, and corners with 6 Ag.", "The formation energy is relative to fcc Ag, antiferromagnetic bcc Cr, rhombohedral Sb and orthorhombic S₈.", "The AgCrS₂ in the mixture lies 14 meV per atom below a measured form, which is in space group R3m (COD 1534298).", "The relaxed crystal is itself among the listed phases, one built by analogy with a form of Cu₂Cr₃SbS₈.", "Spin–orbit coupling changes the gap by at most a third, and on average narrows the direct gaps by under a third of the least one, so the bands are taken not to be inverted by it. Its band edges weren't searched for again with spin–orbit coupling, so its gap with that may be too wide.", "Calculated moments can open a gap as narrow as this crystal's in one that is really a metal, as r²SCAN's do in TaSe₂, though a real gap may also be wider."]}, "run_times": {"relaxation_and_ground_state": ["The learned potential PET-OMat, first guess at the structure, which DFT may not use (14 atoms): 11 s on 4 vCPUs (AMD EPYC).", "r²SCAN single point, 2 runs (14 atoms): 14 s (50 k-points, spin-polarised) and 15 s (6×6×6 k-mesh, light settings) on 4 vCPUs (AMD EPYC).", "r²SCAN single point, 10 runs (spin-polarised): from 10 s (14 atoms, 6×6×6 k-mesh, light settings) to 46 s (28 atoms, 108 k-points, light settings) on 16 vCPUs (AMD EPYC), summing to 4.2 min.", "r²SCAN relaxation, 2 runs (spin-polarised): 17 s (14 atoms, 162 k-points, 6 steps) and 19 s (28 atoms, 75 k-points, 5 steps) on 16 vCPUs (AMD EPYC).", "r²SCAN single point with band energies, 3 runs (28 atoms, spin-polarised): from 14 s (64 k-points, bands at 9 k-points) to 51 s (200 k-points, bands at 68 k-points) on 16 vCPUs (AMD EPYC), summing to 84 s.", "r²SCAN+SOC single point with band energies (28 atoms, 64 k-points, bands at 9 k-points): 3.9 min on 16 vCPUs (AMD EPYC).", "Together these used 2.7 vCPU-hours."]}}